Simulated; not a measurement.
{"material": "Ta(110) on Al-ended LiAlO₂(101) (γ-LiAlO₂ structure)", "family": "metal films on oxides and halides", "design": {"metal": "Ta(110)", "substrate": "LiAlO2(101):Al"}, "interface": "Ta(110) on Al-ended LiAlO₂(101) (γ-LiAlO₂ structure)", "metal_structure": "bcc", "model": "A clean film on a clean face, at 0 K. It is strained to a common cell with at least six of its atoms to a layer, and never to a smaller one or a multiple of that, even where the two lattices match, so it usually meets the face at many different sites. The work of adhesion is the work to part them, or twice the metal's surface energy if that is less. The contact angle follows from it by the Young–Dupré equation.", "method": "r²SCAN+rVV10 with PAW at 450 eV, in the DFT code. The learned potential PET-MAD searched for the face's reconstruction and the film's placing, and DFT relaxed the lowest that it found, with the ceramic's lower half held and the film's outer layers rigid. There is no dipole correction. Each material's crystal and surface energy, and an insulator's band edges, were calculated once beforehand, and aren't among this design's timed runs.", "check_against_measurements": {"summary": "The work of adhesion was compared with published wetting, mostly read at second hand (Harding 1970, Ogino 1973, Li 1992, Gladkikh 2015, and others). Nearly all is of liquid drops, whose works were divided by 0.78, the median ratio of the liquids' measured tensions to the calculated surface energies. On 46 pairs, changes were 0.73 J/m² off, against 0.84 for predicting none, but changes of substrate alone were no better than predicting none, and Fe, Co and Ni on silica came out about 1 J/m² too low. So the least change is supported only for a change of metal. A single contact angle, fitted to all pairs, does better, at 0.60. Pairs that reacted in the laboratory were left out, though some are allowed here, such as Ti on MgO. The angle was not scored, and the height and the barrier are unchecked. Three pairs that were found later, on Y₂O₃ and BaTiO₃, were missed by 0.4 to 0.6 J/m², and leave those figures nearly as they are. Only 16 of the listed crystals were compared, so the rest are unchecked, as are films of Sb, Bi and compounds.", "properties": {"work of adhesion": {"bar": "missed, with an error in a change of 0.73 J/m² where at most 0.45 was allowed, and 73% of signs right where 80% were needed", "least_change_taken_as_resolved": "0.8 J/m²"}}, "failed": {"a work of adhesion's change between two substrates": "an error in a change of 0.68 J/m², against a bar of 0.45 and 0.60 for predicting no change"}}, "warnings": ["This face's ending names its highest atoms, or an ionic crystal's highest cation, which needn't make up its whole outer plane."], "work_of_adhesion_J_per_m2": 2.24, "work_to_part_J_per_m2": 2.24, "work_to_part_before_sides_relax_J_per_m2": 3.82, "work_to_part_by_PET_MAD_J_per_m2": 1.85, "given_back_as_sides_relax_J_per_m2": {"film": 0.35, "ceramic": 1.23}, "contact_angle_degrees": 102, "metal_surface_energy_J_per_m2": 2.86, "ceramic_surface_energy_mean_of_both_faces_J_per_m2": 1.73, "first_layer_above_highest_ceramic_atom_angstrom": 1.94, "first_layer_to_nearest_ceramic_atom": {"Ta–O": {"least_angstrom": 2.02, "mean_angstrom": 2.75, "film_atoms": 11, "film_atoms_near_the_least": 6, "near_means_within_angstrom": 0.35}, "Ta–Al": {"least_angstrom": 2.67, "mean_angstrom": 2.9, "film_atoms": 11, "film_atoms_near_the_least": 8, "near_means_within_angstrom": 0.35}, "Ta–Li": {"least_angstrom": 4.11, "mean_angstrom": 4.69, "film_atoms": 11, "film_atoms_near_the_least": 2, "near_means_within_angstrom": 0.35}}, "in_the_top_angstrom_of_a_cell_of_the_bare_face": "3 O and 1 Al", "area_angstrom2": 83.1, "film_principal_strains": [0.0456, -0.0589], "angle_as_laid_between_film_shortest_in_plane_bond_and_face_shortest_repeat_degrees": 32.2, "k_mesh": [5, 2, 1], "electron_barrier_with_HSE06_edges_eV": 2.6, "ceramic_HSE06_gap_on_its_mesh_eV": 6.59, "barrier_range_over_the_middle_atoms_eV": 0.83, "barrier_definition": "The bulk's HSE06 conduction edge, lined up on the electrostatic potential at the slab's middle atoms, less the slab's r²SCAN+rVV10 Fermi level. The range is the span of those atoms' line-ups. That span is between single sites of a thin, relaxed slab, and isn't the mean's error. In 173 test designs the innermost atoms alone moved the mean by at most about 0.25 eV.", "bulk_HSE06_and_r2SCAN_edges_seconds_on_16_CPUs": 29, "crystals": ["LiAlO₂ is indexed in P41212, with a = 5.143 Å, c = 6.233 Å, as DFT relaxed it. It started from the Crystallography Open Database's entry 4002659, which PET-MAD relaxed first."], "structure_relaxed_by_PET_MAD": {"cell_angstrom": [[0.0, -5.143, 0.0], [16.161, 0.0, 0.0], [0.0, 0.0, 31.689]], "elements": ["O", "O", "Al", "Al", "O", "O", "O", "O", "Al", "Al", "Al", "Al", "O", "O", "O", "O", "Al", "Al", "O", "O", "Li", "Li", "O", "O", "Li", "Li", "Li", "Li", "O", "O", "Li", "Li", "O", "O", "Al", "Al", "O", "O", "O", "O", "Al", "Al", "Al", "Al", "O", "O", "O", "O", "Al", "Al", "O", "O", "Li", "Li", "O", "O", "Li", "Li", "Li", "Li", "O", "O", "Li", "Li", "O", "O", "Al", "Al", "O", "O", "O", "O", "Al", "Al", "Al", "Al", "O", "O", "O", "O", "Al", "Al", "O", "O", "Li", "Li", "O", "O", "Li", "Li", "Li", "Li", "O", "O", "Li", "Li", "Ta", "Ta", "Ta", "Ta", "Ta", "Ta", "Ta", "Ta", "Ta", "Ta", "Ta", "Ta", "Ta", "Ta", "Ta", "Ta", "Ta", "Ta", "Ta", "Ta", "Ta", "Ta", "Ta", "Ta", "Ta", "Ta", "Ta", "Ta", "Ta", "Ta", "Ta", "Ta", "Ta", "Ta", "Ta", "Ta", "Ta", "Ta", "Ta", "Ta", "Ta", "Ta", "Ta", "Ta"], "positions_angstrom": [[10.883, -1.807, 16.983], [3.063, -1.135, 17.085], [9.226, -1.162, 16.841], [1.345, -0.686, 16.928], [9.39, -4.54, 16.776], [1.57, -4.021, 16.806], [13.648, -1.033, 16.637], [5.752, -0.598, 16.697], [13.976, -4.35, 16.611], [6.054, -3.984, 16.476], [12.269, -1.915, 15.899], [4.367, -1.483, 15.983], [12.648, -3.597, 15.771], [4.68, -3.17, 15.828], [8.636, -1.863, 15.398], [0.711, -1.561, 15.548], [8.804, -3.623, 15.361], [0.696, -3.326, 15.428], [15.286, -4.122, 15.383], [7.168, -4.15, 15.11], [15.249, -0.878, 14.913], [7.091, -0.925, 14.882], [11.79, -1.181, 14.392], [3.762, -0.934, 14.442], [11.599, -4.344, 14.433], [3.569, -4.064, 14.475], [9.992, -1.718, 13.87], [1.966, -1.541, 13.93], [9.845, -3.776, 13.962], [1.69, -3.594, 13.987], [14.383, -3.53, 13.56], [6.351, -3.503, 13.466], [14.435, -1.483, 13.296], [6.335, -1.484, 13.249], [12.805, -0.917, 12.972], [4.725, -0.855, 12.97], [12.782, -4.309, 12.785], [4.73, -4.251, 12.778], [9.05, -0.892, 12.417], [0.955, -0.833, 12.46], [9.248, -4.282, 12.385], [1.165, -4.221, 12.414], [15.637, -1.667, 11.998], [7.554, -1.691, 11.981], [15.827, -3.42, 11.992], [7.764, -3.442, 11.982], [12.088, -1.722, 11.601], [3.985, -1.711, 11.632], [12.084, -3.472, 11.402], [4.003, -3.472, 11.402], [10.462, -4.076, 11.124], [2.381, -4.076, 11.124], [10.429, -0.959, 10.96], [2.348, -0.959, 10.96], [15.07, -1.081, 10.438], [6.989, -1.081, 10.438], [14.923, -4.16, 10.406], [6.842, -4.16, 10.406], [13.261, -1.602, 9.969], [5.18, -1.602, 9.969], [13.114, -3.651, 9.987], [5.033, -3.651, 9.987], [9.677, -3.51, 9.478], [1.597, -3.51, 9.478], [9.645, -1.52, 9.306], [1.565, -1.52, 9.306], [16.112, -0.891, 9.026], [8.032, -0.891, 9.026], [16.133, -4.273, 8.824], [8.052, -4.273, 8.824], [12.321, -0.852, 8.418], [4.24, -0.852, 8.418], [12.592, -4.228, 8.41], [4.511, -4.228, 8.41], [10.822, -1.69, 7.976], [2.741, -1.69, 7.976], [11.09, -3.438, 7.983], [3.009, -3.438, 7.983], [15.41, -1.665, 7.586], [7.33, -1.665, 7.586], [15.48, -3.447, 7.369], [7.399, -3.447, 7.369], [13.856, -4.098, 7.212], [5.776, -4.098, 7.212], [13.758, -0.898, 7.146], [5.678, -0.898, 7.146], [10.137, -1.148, 6.477], [2.056, -1.148, 6.477], [10.128, -4.483, 6.793], [2.047, -4.483, 6.793], [9.584, -2.562, 5.5], [1.503, -2.562, 5.5], [8.494, -3.87, 6.081], [0.414, -3.87, 6.081], [8.352, -0.589, 6.254], [0.271, -0.589, 6.254], [4.774, -8.284, 19.256], [3.265, -5.903, 19.064], [1.729, -8.727, 18.827], [7.704, -7.631, 19.131], [6.2, -5.421, 18.856], [10.73, -7.057, 19.01], [9.223, -4.69, 18.97], [13.735, -6.553, 18.733], [12.211, -9.401, 19.282], [16.486, -6.334, 19.406], [15.058, -8.992, 19.232], [4.059, -9.57, 21.486], [2.572, -7.245, 21.455], [1.154, -4.837, 21.502], [6.975, -9.058, 21.411], [5.537, -6.741, 21.415], [9.918, -8.534, 21.442], [8.465, -6.214, 21.433], [12.862, -8.031, 21.449], [11.375, -5.698, 21.47], [15.779, -7.674, 21.579], [14.302, -5.287, 21.464], [4.778, -8.107, 23.858], [3.309, -5.769, 23.858], [1.84, -8.574, 23.858], [7.717, -7.639, 23.858], [6.248, -5.302, 23.858], [10.655, -7.172, 23.858], [9.186, -4.834, 23.858], [13.594, -6.704, 23.858], [12.124, -9.509, 23.858], [16.532, -6.237, 23.858], [15.063, -9.042, 23.858], [4.044, -9.509, 26.189], [2.575, -7.172, 26.189], [1.105, -4.834, 26.189], [6.982, -9.042, 26.189], [5.513, -6.704, 26.189], [9.921, -8.574, 26.189], [8.452, -6.236, 26.189], [12.859, -8.107, 26.189], [11.39, -5.769, 26.189], [15.798, -7.639, 26.189], [14.328, -5.302, 26.189]]}, "structure_relaxed_by_DFT": {"cell_angstrom": [[0.0, -5.143, 0.0], [16.161, 0.0, 0.0], [0.0, 0.0, 31.689]], "elements": ["O", "O", "Al", "Al", "O", "O", "O", "O", "Al", "Al", "Al", "Al", "O", "O", "O", "O", "Al", "Al", "O", "O", "Li", "Li", "O", "O", "Li", "Li", "Li", "Li", "O", "O", "Li", "Li", "O", "O", "Al", "Al", "O", "O", "O", "O", "Al", "Al", "Al", "Al", "O", "O", "O", "O", "Al", "Al", "O", "O", "Li", "Li", "O", "O", "Li", "Li", "Li", "Li", "O", "O", "Li", "Li", "O", "O", "Al", "Al", "O", "O", "O", "O", "Al", "Al", "Al", "Al", "O", "O", "O", "O", "Al", "Al", "O", "O", "Li", "Li", "O", "O", "Li", "Li", "Li", "Li", "O", "O", "Li", "Li", "Ta", "Ta", "Ta", "Ta", "Ta", "Ta", "Ta", "Ta", "Ta", "Ta", "Ta", "Ta", "Ta", "Ta", "Ta", "Ta", "Ta", "Ta", "Ta", "Ta", "Ta", "Ta", "Ta", "Ta", "Ta", "Ta", "Ta", "Ta", "Ta", "Ta", "Ta", "Ta", "Ta", "Ta", "Ta", "Ta", "Ta", "Ta", "Ta", "Ta", "Ta", "Ta", "Ta", "Ta"], "positions_angstrom": [[10.898, -1.755, 16.994], [3.076, -1.186, 17.088], [9.21, -1.195, 16.83], [1.351, -0.717, 16.928], [9.369, -4.56, 16.755], [1.599, -4.053, 16.76], [13.625, -0.996, 16.618], [5.759, -0.588, 16.687], [13.995, -4.321, 16.588], [6.082, -3.97, 16.443], [12.259, -1.889, 15.888], [4.375, -1.485, 15.973], [12.65, -3.567, 15.765], [4.697, -3.168, 15.8], [8.657, -1.881, 15.365], [0.733, -1.568, 15.524], [8.812, -3.64, 15.329], [0.713, -3.333, 15.406], [15.295, -4.117, 15.343], [7.182, -4.176, 15.066], [15.259, -0.882, 14.908], [7.112, -0.936, 14.853], [11.78, -1.167, 14.38], [3.765, -0.926, 14.442], [11.618, -4.33, 14.422], [3.576, -4.062, 14.468], [9.992, -1.721, 13.858], [1.966, -1.539, 13.927], [9.868, -3.784, 13.945], [1.708, -3.589, 13.965], [14.386, -3.521, 13.56], [6.349, -3.506, 13.451], [14.432, -1.484, 13.295], [6.332, -1.494, 13.24], [12.805, -0.913, 12.966], [4.724, -0.855, 12.966], [12.788, -4.305, 12.784], [4.734, -4.252, 12.774], [9.052, -0.898, 12.406], [0.957, -0.835, 12.45], [9.248, -4.289, 12.379], [1.165, -4.221, 12.407], [15.637, -1.668, 11.998], [7.554, -1.696, 11.978], [15.825, -3.422, 11.988], [7.764, -3.449, 11.978], [12.09, -1.719, 11.594], [3.984, -1.71, 11.626], [12.084, -3.472, 11.402], [4.003, -3.472, 11.402], [10.462, -4.076, 11.124], [2.381, -4.076, 11.124], [10.429, -0.959, 10.96], [2.348, -0.959, 10.96], [15.07, -1.081, 10.438], [6.989, -1.081, 10.438], [14.923, -4.16, 10.406], [6.842, -4.16, 10.406], [13.261, -1.602, 9.969], [5.18, -1.602, 9.969], [13.114, -3.651, 9.987], [5.033, -3.651, 9.987], [9.677, -3.51, 9.478], [1.597, -3.51, 9.478], [9.645, -1.52, 9.306], [1.565, -1.52, 9.306], [16.112, -0.891, 9.026], [8.032, -0.891, 9.026], [16.133, -4.273, 8.824], [8.052, -4.273, 8.824], [12.321, -0.852, 8.418], [4.24, -0.852, 8.418], [12.592, -4.228, 8.41], [4.511, -4.228, 8.41], [10.822, -1.69, 7.976], [2.741, -1.69, 7.976], [11.09, -3.438, 7.983], [3.009, -3.438, 7.983], [15.41, -1.665, 7.586], [7.33, -1.665, 7.586], [15.48, -3.447, 7.369], [7.399, -3.447, 7.369], [13.856, -4.098, 7.212], [5.776, -4.098, 7.212], [13.758, -0.898, 7.146], [5.678, -0.898, 7.146], [10.137, -1.148, 6.477], [2.056, -1.148, 6.477], [10.128, -4.483, 6.793], [2.047, -4.483, 6.793], [9.584, -2.562, 5.5], [1.503, -2.562, 5.5], [8.494, -3.87, 6.081], [0.414, -3.87, 6.081], [8.352, -0.589, 6.254], [0.271, -0.589, 6.254], [4.792, -8.282, 19.203], [3.266, -5.911, 19.054], [1.728, -8.751, 18.774], [7.679, -7.617, 19.08], [6.183, -5.434, 18.801], [10.667, -7.082, 19.007], [9.179, -4.654, 18.908], [13.709, -6.509, 18.702], [12.239, -9.352, 19.191], [16.45, -6.339, 19.357], [15.065, -8.95, 19.192], [4.043, -9.57, 21.448], [2.553, -7.233, 21.41], [1.126, -4.844, 21.45], [6.967, -9.055, 21.364], [5.505, -6.748, 21.371], [9.889, -8.532, 21.409], [8.454, -6.204, 21.374], [12.835, -8.025, 21.402], [11.378, -5.678, 21.407], [15.777, -7.655, 21.544], [14.292, -5.271, 21.408], [4.765, -8.102, 23.779], [3.296, -5.765, 23.779], [1.826, -8.57, 23.779], [7.703, -7.635, 23.779], [6.234, -5.297, 23.779], [10.642, -7.167, 23.779], [9.172, -4.83, 23.779], [13.58, -6.7, 23.779], [12.111, -9.505, 23.779], [16.518, -6.232, 23.779], [15.049, -9.037, 23.779], [4.03, -9.505, 26.11], [2.561, -7.167, 26.11], [1.092, -4.83, 26.11], [6.968, -9.037, 26.11], [5.499, -6.7, 26.11], [9.907, -8.57, 26.11], [8.438, -6.232, 26.11], [12.845, -8.102, 26.11], [11.376, -5.765, 26.11], [15.784, -7.635, 26.11], [14.315, -5.297, 26.11]]}, "run_times": ["search of a film's placings with PET-MAD (140 atoms): 166 s on 16 vCPUs (AMD EPYC).", "r²SCAN+rVV10 relaxation of a slab, 5 runs (44 to 140 atoms): 47 to 376 s each on 16 vCPUs (AMD EPYC).", "r²SCAN+rVV10 levels of a slab (140 atoms): 107 s on 16 vCPUs (AMD EPYC)."]}